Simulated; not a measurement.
{"formula": "Bi12GeO20", "space_group": "I23", "property": "an insulator's onset of absorption, refractive index and limiting solar efficiency", "method": {"name": "an absorption spectrum, starting from the crystal as relaxed in r²SCAN", "program": "dft", "settings": {"gap": "own", "wavelength": 589, "thickness": 500}, "run_in": "r²SCAN", "by_quantity": ["optical gap: r²SCAN with independent particles and r²SCAN's gap, where absorption reaches 1 per μm; by direct transitions alone, 0.35 eV above the indirect gap", "birefringence: r²SCAN with independent particles and r²SCAN's gap, at 589 nm; in size", "birefringence: r²SCAN with independent particles and r²SCAN's gap, at long wavelengths; in size", "electronic permittivity: r²SCAN with independent particles and r²SCAN's gap", "refractive index: r²SCAN with independent particles and r²SCAN's gap, at 589 nm", "refractive index: r²SCAN with independent particles and r²SCAN's gap, at long wavelengths"], "in_general": "Direct transitions are summed as independent particles, usually on r²SCAN's bands, and all are moved by one shift, to the chosen method's least direct gap. Excitons, local fields, phonons and spin–orbit coupling are left out. Abbe numbers are typically a quarter too high, and absorption near the edge is often only half the measured. The DFT code gives the shifted dielectric function and the gap's transitions, from few k-points, since it interpolates by k·p theory. Our own scripts work out the absorption, indices, Kane energy and a film's limiting efficiency under NREL's ASTM G173 spectrum."}, "notes": ["With Bi, spin–orbit coupling could lower the edge by anything from almost nothing to about 1.2 eV, depending on which states form it, and any change that the coupling has been found to make in this crystal's gap is a guide to how much. If p, d or f levels of Bi form a band edge, spin–orbit coupling mixes them, which can brighten a weak or forbidden transition, though not one that parity forbids."], "values": {"photon_energy_at_which_absorption_reaches_1_per_μm_in_eV": "3.29 (by direct transitions alone, 0.35 eV above the indirect gap)", "height_of_the_onset_of_absorption_above_the_band_gap_in_eV": 0.35, "Kane_energy_of_the_transition_across_the_least_direct_gap_in_eV": 0.41, "spread_of_the_onset_of_absorption_between_polarisations_in_eV": 0, "absorption_coefficient_at_589_nm_in_per_μm": 0, "limiting_solar_efficiency_of_a_film_500_nm_thick_in_%": 2.0, "refractive_index_at_589_nm": 2.56, "refractive_index_at_589_nm_if_that_lies_below_the_direct_gap": 2.56, "long-wave_refractive_index_by_independent_particles": 2.42, "electronic_permittivity_by_independent_particles": 5.84, "birefringence_at_589_nm": 0, "birefringence_at_589_nm_if_that_lies_below_the_direct_gap": 0, "long-wave_birefringence_by_independent_particles": 0, "Abbe_number": 12.6}, "structure": {"cell": {"a": 10.191}, "sites": [["Bi", "24f", 0.0165, 0.1762, 0.6813], ["Ge", "2a", 0, 0, 0], ["O", "8c", 0.1003, 0.1003, 0.1003], ["O", "8c", 0.3049, 0.3049, 0.3049], ["O", "24f", 0.0127, 0.3663, 0.2515]], "relaxed_in": "r²SCAN", "starting_structure": "a measured one from the Crystallography Open Database"}, "notes_on_the_results": {"notes": ["Optical spectrum by independent particles, in the DFT code with r²SCAN, without excitons, local fields, phonons or spin–orbit coupling. The least direct gap is the same as in r²SCAN, 3.28 eV. The band gap in r²SCAN is 2.94 eV, and without phonons nothing is absorbed between the two.", "The transition across r²SCAN's least direct gap, at a point near k = (0.6, 0, 0), is weak: its Kane energy 2|p|²/m is 0.41 eV, as a mean over polarisations. That is summed over the 2 transitions within about 0.03 eV of the lowest. The first one at that point whose mean Kane energy is 1 eV or more lies 1.08 eV higher.", "Averaged over polarisations, absorption reaches 1 per μm (10⁴ cm⁻¹) at 3.29 eV, which is 0.35 eV above the band gap of 2.94 eV, and 10 per μm at 3.54 eV. At 589 nm (2.10 eV) there is none.", "Up to 10 eV, the mean ε₂ has a peak of 8.7 at 5.7 eV.", "With the ions held, the mean permittivity is 5.84 in the static limit, for a long-wave index of 2.42. At 589 nm the refractive index is 2.56. The index rises by 0.1239 from 656 to 486 nm, for an Abbe number of 12.6.", "Sunlight (AM1.5G) offers 2.2 mA/cm² above the band gap of 2.94 eV, of which a film 500 nm thick on a mirror, with no reflection at its front, absorbs 0.8 by direct transitions. With only the radiative loss of a perfect absorber with that gap, the film's efficiency would be 2.0%."]}, "run_times": {"this_calculation": ["r²SCAN single point with independent-particle optics, 2 runs (33 atoms, 32 k-points): 55 s (1 k-point for the optics, 55 empty bands) and 17 min (108 empty bands) on 4 vCPUs (AMD EPYC)."]}}